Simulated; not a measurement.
{"material": "amorphous Fe₅₃Co₃₆Nb₁₁", "nominal_atomic_percent": {"Co": 36.0, "Fe": 53.0, "Nb": 11.0}, "how_its_cells_were_made": "The learned potential PET-OMat-S 1.0 cooled 4 melts of about 100 atoms (starting temperature 1700 to 1800 K) at 13 to 43 K/ps, with its pressure corrected to DFT's, to 45% of their starting temperature, and then to 300 K in a few ps. VASP, in r²SCAN at one k-point, with collinear spin from a ferromagnetic start, then relaxed each glass's atoms and volume at 0 K. So fast a quench leaves more disorder than a real glass has, and the composition may really crystallise or unmix.", "cell": "Number 1 of 4. One cell's values scatter about the glass's.", "atoms_in_the_cell": {"Co": 35, "Fe": 52, "Nb": 11}, "structure": {"method": "A learned potential's quench, relaxed in r²SCAN by VASP.", "cubic_cell_side_angstrom": 10.647, "positions_angstrom": {"Co": [[0.52, 4.28, 5.94], [1.6, 4.88, 10.6], [3.47, 7.23, 5.3], [9.43, 7.55, 3.15], [0.95, 7.85, 4.05], [5.65, 0.7, 7.07], [4.86, 7.6, 1.15], [1.61, 10.02, 2.93], [9.57, 0.23, 1.41], [0.9, 2.66, 9.48], [3.48, 9.53, 4.77], [6.1, 9.6, 8.88], [7.77, 4.86, 7.74], [7.75, 3.84, 0.99], [5.2, 3.57, 10.47], [0.86, 4.72, 8.24], [8.9, 4.99, 2.65], [2.92, 4.79, 6.45], [4.1, 1.4, 4.65], [10.01, 0.05, 6.66], [2.83, 2.98, 0.4], [7.06, 5.41, 9.92], [5.57, 9.86, 0.57], [0.5, 1.66, 2.93], [3.21, 9.59, 0.99], [9.85, 5.82, 7.23], [2.09, 5.47, 4.16], [2.46, 7.14, 0.41], [6.82, 1.51, 0.89], [7.27, 0.19, 3.02], [9.41, 8.68, 10.32], [4.9, 6.17, 3.46], [6.7, 4.29, 3.46], [1.6, 0.72, 5.0], [2.62, 8.68, 7.56]], "Fe": [[8.76, 6.5, 0.84], [4.22, 1.16, 0.52], [4.15, 8.14, 9.5], [5.0, 0.27, 2.69], [8.04, 1.01, 5.56], [5.86, 5.11, 5.85], [7.8, 10.41, 10.31], [0.04, 3.84, 3.66], [5.83, 7.62, 5.4], [7.93, 6.68, 6.17], [7.76, 8.9, 4.47], [7.39, 3.11, 9.38], [5.49, 8.59, 3.17], [2.83, 1.32, 2.65], [10.04, 0.14, 9.28], [4.09, 6.52, 7.43], [6.73, 7.77, 10.3], [6.21, 2.37, 4.73], [5.78, 1.32, 9.34], [4.81, 9.02, 7.02], [0.14, 6.71, 10.09], [3.64, 5.29, 1.54], [1.34, 6.69, 6.3], [6.24, 7.01, 8.03], [5.84, 10.31, 5.0], [1.26, 9.29, 5.79], [2.13, 6.63, 8.75], [10.31, 2.03, 5.28], [6.31, 5.79, 1.52], [4.3, 2.89, 6.6], [4.65, 5.91, 10.0], [1.61, 9.0, 9.9], [2.15, 2.92, 4.82], [3.08, 4.26, 8.79], [9.55, 4.6, 9.87], [1.72, 2.56, 7.15], [3.7, 10.34, 9.17], [7.4, 6.51, 3.79], [9.76, 8.09, 5.69], [9.15, 2.03, 10.56], [5.44, 4.38, 8.22], [7.94, 0.83, 8.17], [10.14, 5.96, 4.65], [3.3, 0.44, 6.66], [0.08, 3.28, 1.18], [0.28, 8.62, 1.48], [1.36, 0.28, 8.04], [4.17, 4.16, 4.34], [2.19, 3.68, 2.5], [6.83, 2.76, 7.03], [8.55, 6.97, 8.82], [3.42, 1.97, 8.87]], "Nb": [[0.64, 5.95, 2.03], [7.81, 8.78, 1.8], [2.95, 7.73, 2.77], [9.9, 10.23, 3.96], [7.64, 9.22, 7.0], [8.43, 4.05, 5.3], [9.63, 2.72, 7.74], [1.35, 0.75, 0.45], [8.55, 2.25, 2.92], [5.11, 2.97, 2.26], [10.64, 8.46, 8.0]]}}, "density": {"method": "The volume that VASP's r²SCAN gave after the learned potential's quench.", "known_error": "Against 31 measured amorphous metals it was 3% high on average, and its root-mean-square error in a change was 9%.", "g_per_cm3": 8.24}}